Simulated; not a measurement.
{"formula": "Ba2LaTi3O9", "space_group": "Cmmm", "property": "plasma frequency and Fermi velocity", "method": {"name": "r²SCAN+U (U = 1.4 eV on Ti)", "program": "The DFT code and BoltzTraP2 26.3.1", "known_error": "In our tests on 28 metals, its plasma frequencies missed the measured ones by 13% in the median and were mostly too high, most of all in the magnets Fe and FeSn, at 1.7 and 2.6 times the measured."}, "notes": ["BoltzTraP2 interpolated the bands from 190 irreducible k-points. The sums over the Fermi surface are at 300 K, without spin–orbit coupling. The plasma frequency is Drude's, unscreened. All electrons are taken to have one mean free path λ, which isn't calculated. Correlations that make electrons heavier are left out.", "These figures depend on the U, and this method can leave a real Mott insulator metallic.", "These are the figures of the magnetic order that is given, and can change much with that order.", "The remaining notes are on the crystal's structure and ground state.", "r²SCAN+U can choose the wrong magnetic order, or give one to a crystal that really has none."], "caution": "The crystal's structure or ground state is in some doubt; see the notes after the results.", "structure": {"cell": {"a": 5.636, "b": 16.887, "c": 3.971}, "sites": [["Ba", "4i", 0, 0.3325, 0], ["La", "2a", 0, 0, 0], ["Ti", "2c", 0.5, 0, 0.5], ["Ti", "4j", 0, 0.1663, 0.5], ["O", "2b", 0.5, 0, 0], ["O", "4f", 0.25, 0.25, 0.5], ["O", "4i", 0, 0.1593, 0], ["O", "8q", 0.2409, 0.0789, 0.5]], "relaxed_in": "r²SCAN+U (U = 1.4 eV on Ti)", "starting_structure": "a guess, made by putting other elements into another crystal's structure, and relaxing or resizing it with learned potentials"}, "values": {"plasma_frequency_eV": 2.11, "rms_fermi_velocity_1e5_m_per_s": 3.72, "resistivity_times_mean_free_path_1e-16_ohm_m2": 43.0, "lowest_plasma_frequency_eV": 1.9, "highest_plasma_frequency_eV": 2.42, "resistivity_times_mean_free_path_along_best_axis_1e-16_ohm_m2": 32.6, "resistivity_times_mean_free_path_along_worst_axis_1e-16_ohm_m2": 54.0, "spin_polarisation_of_current_percent": 100}, "ground_state": {"method": "r²SCAN+U", "program": "dft", "energy_above_hull_meV_per_atom": 0, "magnetic_order": "ferromagnetic"}, "notes_on_the_results": {"notes": ["The plasma frequency is 2.42 eV along c, 1.97 along a and 1.90 along b, with a root mean square of 2.11.", "The resistivity times λ is 32.6 × 10⁻¹⁶ Ω m² along c, 48.4 along a and 54.0 along b, with a harmonic mean of 43.0.", "The mean plasma frequency is 2.10 eV for the majority spin and 0.06 eV for the minority spin, which add in squares. In these sums the two spins have 0.15 and 0.00 states per eV and atom. With one relaxation time, the current's spin polarisation is 100%, in favour of the majority spin.", "The remaining notes are on the crystal's structure and ground state.", "The ground state's Fermi level lies about 0.6 eV above a gap of about 2.5 eV, with 1 electron between them for every 15 atoms.", "The crystal comes out as a metal with its U, which suits insulators: a U favours moments, and an order of charges or orbitals that would open a gap can be missed."]}, "run_times": {"this_property": ["r²SCAN+U single point with band energies, 3 runs (15 atoms, 672 k-points, spin-polarised): from 20 s (bands at 79 k-points) to 40 s (bands at 320 k-points) on 16 vCPUs (AMD EPYC), summing to 83 s.", "BoltzTraP2, band interpolation and Boltzmann transport, 2 runs (15 atoms, 9 bands): 3 s (190 irreducible k-points) and 4 s (79 irreducible k-points) on 4 vCPUs (Intel Xeon).", "Together these used 23 vCPU-minutes."]}}